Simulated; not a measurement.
{"formula": "LiBO2", "space_group": "P2_1/c", "property": "relaxed structure and ground state", "method": {"name": "r²SCANh", "program": "dft", "in_general": "The crystal is relaxed with density functional theory in a plane-wave PAW code, using r²SCANh, a hybrid of r²SCAN with a tenth of exact exchange, with spin. DFT starts from a learned potential's guess (PET-MAD or PET-OMat) where that lies near the starting structure, and from the starting structure too where the guess goes far. A few collinear magnetic orders are tried wherever a moment survives, and the relaxation keeps the starting symmetry unless such an order lowers it. All this is at 0 K, for perfectly ordered crystals, without zero-point energy, spin–orbit coupling, a Hubbard U or long-range dispersion forces. Here r²SCAN relaxes each crystal first and searches its magnetic orders. r²SCANh then relaxes it again on a coarser k-mesh, and its energy is corrected to the usual mesh by the change that r²SCAN shows between the two. That leaves an error of about 2 meV per atom in an insulator, and up to 20 in a metal. Where both functionals give a crystal no moments and a gap of over 0.15 eV, and r²SCAN shows that the coarser mesh displaces its structure, that is corrected in the same way."}, "structure": {"cell": {"a": 5.8, "b": 4.344, "c": 6.407, "beta": 114.77}, "sites": [["Li", "4e", 0.0651, 0.212, 0.1543], ["B", "4e", 0.375, 0.6753, 0.2269], ["O", "4e", 0.1438, 0.7241, 0.6815], ["O", "4e", 0.415, 0.1442, 0.7411]], "relaxed_in": "r²SCANh", "starting_structure": "a measured one from the Crystallography Open Database", "before_relaxation": {"space_group": "P2_1/c", "cell": {"a": 5.838, "b": 4.348, "c": 6.449, "beta": 115.12}, "sites": [["Li", "4e", 0.0678, 0.2131, 0.1563], ["B", "4e", 0.3767, 0.6735, 0.228], ["O", "4e", 0.1452, 0.7259, 0.6831], ["O", "4e", 0.4154, 0.145, 0.7408]]}}, "values": {"volume_Å3_per_atom": 9.16, "density_g_per_cm3": 2.25, "formation_energy_eV_per_atom": -2.566, "band_gap_eV": 7.18, "least_direct_gap_eV": 7.18, "magnetic_order": "none"}, "measured": ["Measured at an unlisted temperature: a = 5.838 Å, b = 4.348 Å, c = 6.449 Å and β = 115.12° (Zachariasen, Acta Crystallographica 17, 749, 1964; COD 2310701). The relaxed volume is 1.1% smaller. In the measured cell, the relaxed fractional coordinates put every atom within 0.02 Å of its measured place."], "notes_on_the_results": {"notes": ["Relaxed LiBO₂: space group P2_1/c, 16 atoms in the primitive cell, 9.16 Å³ per atom, 2.25 g/cm³", "Neighbours: Li has 5 O (4 at 1.93 to 1.98 and 1 at 2.48 Å). B has 3 O (1 at 1.32, 1 at 1.39 and 1 at 1.40 Å). O1 has 1 B at 1.32 Å and 4 Li (3 at 1.93 to 1.98 and 1 at 2.48 Å). O2 has 2 B at 1.39 and 1.40 Å (133° apart) and 1 Li at 1.97 Å. The shortest Li–Li distance is 2.57 Å and Li–B 2.61 Å.", "Formation energy: −2.566 eV per atom, from bcc Li (space group Im-3m), α-rhombohedral B (space group R-3m) and O₂ molecules.", "Magnetism: no moments.", "r²SCAN had relaxed the crystal to 9.21 Å³ per atom.", "Band gap (r²SCANh): 7.18 eV, direct, at Γ. On this structure r²SCAN's gap is 6.27 eV, and direct."]}, "run_times": {"this_calculation": ["r²SCAN single point, 3 runs (16 atoms): from 4 s (24 k-points) to 9 s (294 k-points) on 4 vCPUs, summing to 19 s.", "r²SCAN single point (16 atoms, 294 k-points): 6 s on 16 vCPUs (Intel Xeon).", "r²SCAN relaxation (16 atoms, 72 k-points, 6 steps): 7 s on 4 vCPUs (AMD EPYC 9R45).", "r²SCANh relaxation (16 atoms, 24 k-points, 6 steps): 14 s on 16 vCPUs (Intel Xeon).", "r²SCAN single point with band energies (16 atoms, 72 k-points, bands at 128 k-points): 4 s on 16 vCPUs (AMD EPYC).", "r²SCAN single point with band energies (16 atoms, 72 k-points, bands at 5 k-points): 7 s on 4 vCPUs (Intel Xeon).", "r²SCANh single point with band energies (16 atoms, 48 k-points, bands at 1 k-point): 12 s on 16 vCPUs (Intel Xeon).", "Together these used 12 vCPU-minutes."]}}